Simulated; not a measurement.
{"formula": "AgNi2VSe4", "space_group": "P-42m", "property": "plasma frequency and Fermi velocity", "method": {"name": "r²SCAN", "program": "The DFT code and BoltzTraP2 26.3.1", "known_error": "In our tests on 28 metals, its plasma frequencies missed the measured ones by 13% in the median and were mostly too high, most of all in the magnets Fe and FeSn, at 1.7 and 2.6 times the measured."}, "notes": ["BoltzTraP2 interpolated the bands from 400 irreducible k-points. The sums over the Fermi surface are at 300 K, without spin–orbit coupling. The plasma frequency is Drude's, unscreened. All electrons are taken to have one mean free path λ, which isn't calculated. Correlations that make electrons heavier are left out.", "These are the figures of the magnetic order that is given, and can change much with that order.", "The remaining notes are on the crystal's structure and ground state.", "Without a U, r²SCAN can turn an insulating sulfide or selenide with moments into a metal, as r²SCAN did GaV₄S₈ in our tests, though most such metals had no gap in HSE06 either.", "r²SCAN can give a metal moments that are too large, or that the real one lacks, and can choose the wrong order."], "caution": "Some of these results are doubtful; see the notes after them.", "structure": {"cell": {"a": 5.559, "c": 5.961}, "sites": [["Ag", "1a", 0, 0, 0], ["Ni", "2f", 0.5, 0, 0.5], ["V", "1c", 0, 0, 0.5], ["Se", "4n", 0.2532, 0.2532, 0.289]], "relaxed_in": "r²SCAN", "starting_structure": "a calculated one from the Open Quantum Materials Database"}, "values": {"plasma_frequency_eV": 1.16, "rms_fermi_velocity_1e5_m_per_s": 1.66, "resistivity_times_mean_free_path_1e-16_ohm_m2": 68.2, "lowest_plasma_frequency_eV": 0.12, "highest_plasma_frequency_eV": 1.42, "resistivity_times_mean_free_path_along_best_axis_1e-16_ohm_m2": 45.7, "resistivity_times_mean_free_path_along_worst_axis_1e-16_ohm_m2": null}, "ground_state": {"method": "r²SCAN", "program": "dft", "energy_above_hull_meV_per_atom": 32, "magnetic_order": "antiferromagnetic"}, "notes_on_the_results": {"notes": ["The plasma frequency is 1.42 eV in the ab plane and 0.12 along c, with a root mean square of 1.16. On their own k-mesh, these sums have 0.43 states per eV and atom at the Fermi level.", "The resistivity times λ is 45.7 × 10⁻¹⁶ Ω m² in the ab plane and 4300 along c, with a harmonic mean of 68.2. A product of over 999 isn't given as a value, since it is only rough, and the k-mesh's noise can make it far too low.", "A plasma frequency under 0.2 eV may be mostly the k-mesh's noise."]}, "run_times": {"this_property": ["r²SCAN single point with band energies, 7 runs (16 atoms, 294 k-points, spin-polarised): from 46 s (bands at 30 k-points) to 3.5 min (bands at 400 k-points) on 16 vCPUs (AMD EPYC), summing to 17 min.", "BoltzTraP2, band interpolation and Boltzmann transport, 4 runs (16 atoms, 12 bands): from 4 s (164 irreducible k-points) to 9 s (72 irreducible k-points) on 4 vCPUs, summing to 25 s.", "Together these used 4.5 vCPU-hours."]}}